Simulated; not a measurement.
{"fragment": "H", "formula": "H", "covered_by": "dmpd*, 3 in the cell, or 1.9 a nm²", "abbreviations": {"dmpd": "2,4-dimethylpentadienyl, C7H11"}, "face": "Ru(0001)", "about": "Part of a network of reactions for the thermal atomic layer deposition of Ru on itself. The slab was cut from the crystal at rev-vdW-DF2's lattice (a = 2.711, c = 4.276 Å), and is 6.4 Å thick, with its lowest 50% of atoms held. In rev-vdW-DF2's tests of this slab with Cl, CO and an adatom, a finer k-mesh than the energies' moved an energy of adsorption by up to 0.01 eV (0.5%), a wider cell (where the site was the same) by 0.01 eV (0.6%), and more held layers by 0.07 eV (3.3%), where the percentages are of those energies' mean size.", "method": "Plane-wave PAW DFT in our DFT code. rev-vdW-DF2 made the structures and vibrations, from starts that learned potentials proposed, and r²SCAN+rVV10, optB88-vdW and RPBE are single points on those structures. optB88-vdW is close kin to rev-vdW-DF2, so their agreement shows little. RPBE has no dispersion, so it binds large fragments too weakly, to the slab and to each other. A star marks what is adsorbed. Energies are electronic, with no zero-point energy unless they say so. PET-MAD ran with D3 dispersion. The slab is Ru100, with its lowest 50 atoms held, in a cell of 1.59 nm² by 25 Å, with a dipole correction. Its k-mesh is 2×2 shifted for structures and 3×3 shifted for energies, which are extrapolated from a Gaussian smearing of 0.2 eV. Each energy had a search for lower electronic states. rev-vdW-DF2's also tested for a magnet, and the other methods have spin only where it found one. In a bond or a structure the slab's atoms are marked (s) and the layer's (l), and z is from the slab's highest atom under the layer alone. Atoms count as bonded within 1.22 times the sum of their covalent radii plus 0.1 Å, and hollows of different stacking aren't told apart. Wavenumbers are with the slab held still, so by the reduced mass the stretch of a bond to one of its atoms is too low, by up to about half where that atom is much the lighter. The layer is held still too, so the stretch of a heavy atom's bond to one of its light atoms can be several times too low. The layer's copies are spectators, and whatever the equation names is added to them. Every structure has that same count, which stay whole on the slab but are arranged anew, and its energy is taken against the layer alone, as its own search arranged it, which needn't be the lowest way. What is added can squeeze the spectators into the rest of a small cell, which can cost more than on a wide face at this coverage. Only a metal atom that is added, bare or in a complex, may bond to spectators, and not if one of its ligands is their like. Any other bond to one counts as another species, and so as another step. Whether such a layer would form, or last at a process's temperature, isn't tested here.", "the_layer_alone_in_rev-vdW-DF2": {"copies_by_their_bonds": {"C to 1 Ru (×3); C to 2 Ru (×2); H to 1 Ru (×2)": 2, "C to 1 Ru (×3); C to 2 Ru; C to 3 Ru; H to 1 Ru": 1}}, "known_errors": ["Against 9 binding energies of H, O and small molecules on Ru, Rh and Ir, derived from measurements, the mean absolute error was 0.33 eV (29% of the mean size) in rev-vdW-DF2, 0.49 (43%) in r²SCAN+rVV10, 0.33 (29%) in optB88-vdW and 0.29 (25%) in RPBE. In rev-vdW-DF2, all of them were too strong. RPBE's error is mostly that of NH₃ and two alkanes, which it binds too weakly or not at all. In rev-vdW-DF2, 7 differences between them of over 0.2 eV (0.61 on average) were 25% off, and 100% had the right sign. So rev-vdW-DF2 missed our pass mark (0.2 eV and 25%, with differences under 50% off and 85% right in sign). Trends between faces are barely tested. No measured case had a halogen, a precursor or a large ligand, or was on Mo or a compound.", "That check is of clean faces. Among spectators only two values were checked, water's binding among O on Ru and CO's barrier to burning among O on Rh (with 0.44 of a layer, against the measured 0.5), and the mean absolute error was 0.18 eV (20% of the mean size) in rev-vdW-DF2, 0.33 (37%) in r²SCAN+rVV10, 0.18 (21%) in optB88-vdW and 0.27 (30%) in RPBE. These are too few for a pass.", "A lower arrangement may exist. A fragment that is no step's reactant has seldom had such a start.", "Of 161 random states and tops on covered faces, a search twice as long from another seed found one lower by over 0.1 eV for 29 (18%), by 1.12 eV at most, and only a higher one for 25. It found one for 1 of the 2 that had none.", "In 14 random cases with no spin in the narrower cells, VASP's r²SCAN+rVV10 gave the saddles' heights over their two ends within 0.008 eV of this program's on average (1.0% of their mean size), and 0.04 eV at worst."], "search": "The learned potential PET-MAD relaxed 56 starts, and then 32 changes to the lowest. Some were set aside, as it bonded to a spectator (1 start). Another learned potential relaxed the lowest again. DFT relaxed 4 of the proposed structures.", "reaction": "0.5 H2(g) → H*", "its_energy_eV": {"covered": {"rev-vdW-DF2": -0.47, "r²SCAN+rVV10": -0.56, "optB88-vdW": -0.42, "RPBE": -0.31, "range": "0.25 eV, 57% of their mean size (0.14 eV without RPBE)", "signs": "agree"}, "clean": {"rev-vdW-DF2": -0.62, "r²SCAN+rVV10": -0.73, "optB88-vdW": -0.56, "RPBE": -0.47}}, "rise_from_the_clean_face_eV": {"rev-vdW-DF2": 0.15, "r²SCAN+rVV10": 0.17, "optB88-vdW": 0.13, "RPBE": 0.16, "range": "0.04 eV, 26% of their mean size (0.04 eV without RPBE)", "signs": "agree"}, "in_rev-vdW-DF2": {"bonded": "H to 3 Ru", "bonded_on_the_clean_face": "H to 3 Ru", "bonds_to_the_slab_Å": {"H1–Ru(s)": [1.86, 1.9, 1.93]}, "bader_charge_e": -0.26, "work_function_eV": {"the_layer_alone": 3.51, "with_it": 3.51}, "wavenumbers_cm-1": "727 845 1159", "to_the_nearest_spectators_Å": ["H1–H(l) 2.23", "H1–H(l) 2.56", "H1–H(l) 4.07"], "structure_Å": "H1 0.00 0.00 0.92; Ru(s) 0.00 -1.57 -0.14; Ru(s) -1.39 0.83 -0.12; Ru(s) 1.32 0.76 -0.14; H(l) -1.88 0.74 1.87; H(l) 1.04 1.53 2.69; H(l) 3.17 -1.86 2.67"}, "notes": ["Some of the clean face's values are from a cell of another width."], "run_times": ["a search for a fragment's layers with the learned potential PET-MAD (244 atoms): 5,777 s on 16 vCPUs (AMD EPYC).", "anneals by molecular dynamics, and relaxations with a learned potential, and not DFT (154 atoms): 63 s on one shared H100.", "relaxations with a learned potential, and not DFT, 2 runs (154 to 155 atoms): 2 s each on one shared H100.", "rev-vdW-DF2 relaxation of a slab in our DFT code, 8 runs (154 to 155 atoms): 191 to 736 s each on 16 vCPUs (AMD EPYC, Intel Xeon).", "rev-vdW-DF2 single point on a slab in our DFT code, with a search for lower electronic states, 4 runs (154 to 155 atoms): 87 to 3,374 s each on 16 vCPUs (AMD EPYC, Intel Xeon).", "a search for a fragment's poses with the learned potential PET-MAD (101 atoms): 45 s on 16 vCPUs (AMD EPYC).", "a search for a fragment's poses among spectators with the learned potential PET-MAD (155 atoms): 349 s on 16 vCPUs (AMD EPYC).", "r²SCAN+rVV10 single point on a slab in our DFT code, with a search for lower electronic states, 2 runs (154 to 155 atoms): 370 to 404 s each on 16 vCPUs (AMD EPYC).", "optB88-vdW single point on a slab in our DFT code, with a search for lower electronic states, 2 runs (154 to 155 atoms): 158 to 227 s each on 16 vCPUs (AMD EPYC).", "RPBE single point on a slab in our DFT code, with a search for lower electronic states, 2 runs (154 to 155 atoms): 314 to 352 s each on 16 vCPUs (Intel Xeon).", "rev-vdW-DF2 force constants of an adsorbate by finite differences in our DFT code (155 atoms): 226 s on 16 vCPUs (AMD EPYC)."]}